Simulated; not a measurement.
{"formula": "AgCu3V4O12", "space_group": "Im-3", "property": "relaxed structure and formation energy", "method": {"name": "r²SCAN", "program": "dft", "known_error": "On oxides and halides in our tests, it missed measured formation enthalpies by 0.07 eV per atom and volumes by 1% on average. Its competing phases and elements may have used any of our builds. Put on one zero, their energies agreed within 0.13 meV per atom in nine of ten, but about one magnetic run in fifty ended in another state."}, "notes": ["The hull is built from a list of measured and predicted phases of these elements, in the same method. Most of those were relaxed by a learned potential and then loosely by DFT, which in a few left the potential's cell as it was.", "In our tests the cohesive energies of 22 transition metals missed by 0.4 eV per atom on average, and a compound carries its elements' errors in proportion.", "The states at the Fermi level are averaged over about 0.1 eV.", "The measured crystal that matches it was made under high pressure, and may be only metastable at normal pressure.", "The formation energy is relative to fcc Ag, fcc Cu, bcc V and O₂ molecules.", "Our list of phases has no other structure of this formula, so none was compared.", "r²SCAN binds monovalent Cu in oxides too weakly against divalent Cu and the metal, by about 0.1 eV for each Cu atom in our test against measurement. So it makes Cu₂O unstable against CuO and Cu, though the real one is stable.", "Without a U, r²SCAN can turn an insulating oxide or halide with moments into a metal.", "r²SCAN can give a metal moments that are too large, or that the real one lacks, and can choose the wrong order."], "caution": "Some of these results are doubtful; see the notes after them.", "values": {"formation_energy_eV_per_atom": -1.852, "energy_above_hull_meV_per_atom": 63, "cohesive_energy_eV_per_atom": 5.22, "band_gap_eV": 0.0, "states_at_fermi_level_per_eV_per_atom": 0.25, "unenhanced_sommerfeld_coefficient_mJ_per_K2_per_mol_of_atoms": 0.6, "density_g_per_cm3": 6.05, "volume_Å3_per_atom": 9.53, "magnetic_order": "ferrimagnetic", "kind_of_order_is_decided_in_this_method": true, "net_moment_μB_per_formula_unit": 0.0, "dimensions_of_bonding": 3, "is_polar": false, "nearest_neighbours_Å": {"V–O": 1.91, "Cu–O": 1.96, "Ag–O": 2.6}, "neighbours": {"Ag": "12 O at 2.60 Å [AgO₁₂ icosahedron]", "Cu": "8 O (4 at 1.96 and 4 at 2.67 Å) [CuO₄ square; 4 more O at 3.17 Å]", "V": "6 O at 1.91 Å [VO₆ octahedron]", "O": "2 V at 1.91 Å, 2 Cu at 1.96 and 2.67 Å and 1 Ag at 2.60 Å"}, "shortest_distances_of_other_pairs_Å": {"Ag–V": 3.14, "Cu–V": 3.14, "Ag–Cu": 3.63, "Cu–Cu": 3.63, "V–V": 3.63}, "lowest_mixture_of_other_formulas": [{"formula": "Cu2V2O7", "space_group": "C2/c", "share_of_atoms": 0.458, "formation_energy_eV_per_atom": -1.888, "structure_is_from": "the Materials Project"}, {"formula": "CuVO3", "space_group": "R-3", "share_of_atoms": 0.333, "formation_energy_eV_per_atom": -1.917, "structure_is_from": "the Materials Project"}, {"formula": "V6O13", "space_group": "C2/m", "share_of_atoms": 0.158, "formation_energy_eV_per_atom": -2.591, "structure_is_from": "the Materials Project"}, {"formula": "Ag", "share_of_atoms": 0.05}], "energy_above_that_mixture_meV_per_atom": 63}, "measured": ["Measured at 300 K: a = 7.279 Å (Akizuki et al., Inorganic Chemistry, 2013; COD 4337057). That crystal was made under high pressure. The relaxed volume is 1.1% smaller. In the measured cell, the relaxed fractional coordinates put every atom within 0.03 Å of its measured place.", "Measured: volume 9.64 Å³/atom (300 K, diffraction)."], "structure": {"cell": {"a": 7.252}, "sites": [["Ag", "2a", 0, 0, 0], ["Cu", "6b", 0, 0.5, 0.5], ["V", "8c", 0.25, 0.25, 0.25], ["O", "24g", 0, 0.1875, 0.3053]], "relaxed_in": "r²SCAN", "before_relaxation": {"source": "a measured one from the Crystallography Open Database", "space_group": "Im-3", "cell": {"a": 7.279}, "sites": [["Ag", "2a", 0, 0, 0], ["Cu", "6b", 0, 0.5, 0.5], ["V", "8c", 0.25, 0.25, 0.25], ["O", "24g", 0, 0.1889, 0.3088]]}}, "notes_on_the_results": {"notes": ["A learned potential took the relaxation's first steps, and DFT finished it. Its relaxation looked for no distortion of lower symmetry, except any that an order of spins or orbitals brings. A separate calculation of its harmonic phonons, in the same method, gave an imaginary mode. That may mean that the crystal would distort at 0 K, but in a metal or a magnet it can also be only an error of that calculation. These values are for the structure as given.", "Through its 12 O, Ag shares faces with 8 V, edges with 6 Cu, and corners with 12 Cu. Through its 8 O, Cu shares edges with 2 Ag, 4 Cu and 8 V, and corners with 4 Ag. Through its 6 O, V shares faces with 2 Ag, edges with 6 Cu, and corners with 6 V (V–O–V 143°).", "The relaxed crystal is itself among the listed phases, and the Materials Project or the COD lists a sample in its space group."]}, "run_times": {"relaxation_and_ground_state": ["r²SCAN single point, 2 runs (20 atoms, spin-polarised): 2.5 min (6×6×6 k-mesh, light settings) and 2.9 min (4×4×4 k-mesh) on 4 vCPUs (AMD EPYC).", "r²SCAN single point, 4 runs (spin-polarised, light settings): from 93 s (40 atoms, 108 k-points) to 4.0 min (20 atoms, 6×6×6 k-mesh) on 16 vCPUs (AMD EPYC), summing to 11 min.", "r²SCAN relaxation (20 atoms, 6×6×6 k-mesh, spin-polarised, 6 steps): 12 s on 16 vCPUs (AMD EPYC).", "r²SCAN single point, 4 runs (20 atoms, 6×6×6 k-mesh, light settings): from 8 s to 17 s (spin-polarised) on 4 vCPUs (AMD EPYC), summing to 56 s.", "r²SCAN single point, 5 runs (spin-polarised): from 9 s (20 atoms, 8×8×8 k-mesh) to 61 s (40 atoms, 108 k-points, light settings) on 16 vCPUs (AMD EPYC), summing to 2.5 min.", "r²SCAN single point with band energies, 3 runs (20 atoms, 8×8×8 k-mesh, spin-polarised): from 10 s (bands at 19 k-points) to 23 s (bands at 90 k-points) on 16 vCPUs (AMD EPYC), summing to 44 s.", "Together these used 4.3 vCPU-hours."]}}